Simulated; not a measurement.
{"material": "amorphous Hf₅₉Al₂₉Zr₁₂ oxide", "family": "optical oxide films and glasses", "design": {"base": "Hf", "second": "Al", "second_percent": 29, "third": "Zr", "third_percent": 12, "fourth": null, "fourth_percent": 0}, "nominal_atomic_percent": {"Al": 10.16, "Hf": 20.67, "O": 64.97, "Zr": 4.2}, "method": "One cell of this glass, which learned potentials quenched from the melt and DFT then relaxed. One cell's values scatter about the glass's. Springs kept the hot anions from pairing. So fast a quench leaves more disorder than a real glass has, and the composition may really crystallise or unmix. VASP then calculated the cells in r²SCAN+rVV10 at one k-point, without spin. A learned potential proposes how the ions follow a strain or a field, and directions in which it slides are pinned. That can leave one cell's modulus a fifth too high. The moduli are Voigt's averages, an upper bound. Neighbours are counted within 1.32 times the cation's usual distance to its three nearest anions, and their means are over the cations. The mean bond length averages each kind of bond's median. The formation energy is from the elements' crystals and molecules, with no correction. The electrons' responses are plain r²SCAN's. The spectrum is of independent electrons on a finer mesh, with the empty bands raised by HSE06's shift. Tauc's line is fitted where α is 30,000 to 200,000 per cm, and no gap is given where it ends well below the cells' lowest transitions. The index is at 633 nm, from ε∞ in a finite field, with that spectrum's dispersion.", "check_against_measurements": {"summary": "Against measurements on dense films and bulk glasses of oxides and oxynitrides, this method's mean error, and its root-mean-square error in a change, were: density 1% low and 5% (45 cases); Young's modulus 18% low and 21% (29 cases); index 1% high and 3% (34 cases); dielectric constant κ 3% low and 37% (76 cases); Tauc gap 13% low and 23% (31 cases, and 1 with no value). Over amorphous materials of all sorts, they were 1% high and 2% for 50 bond lengths, and 1% high and 13% for 53 coordination numbers. No formation energy or thermal conductivity was compared.", "properties": {"density": {"bar": "met", "least_change_taken_as_resolved": "12%"}, "Young's modulus": {"bar": "missed, with an error in a change of 21% (23% among films), against a bar of 11% and 64% for predicting no change", "least_change_taken_as_resolved": "26%"}, "refractive index": {"bar": "missed, with an error in a change of 4.1% among films, against a bar of 3.5% and 19% for predicting no change", "least_change_taken_as_resolved": "7%"}, "dielectric constant κ": {"bar": "missed, with an error in a change of 37% (45% among films), against a bar of 15% and 90% for predicting no change", "least_change_taken_as_resolved": "57%"}, "Tauc gap": {"bar": "missed, with an error in a change of 23%, against a bar of 9% and 39% for predicting no change", "least_change_taken_as_resolved": "26%"}, "mean bond length": {"bar": "missed, with an error in a change of 2.7% among films, against a bar of 2% and 22% for predicting no change", "least_change_taken_as_resolved": "4%"}, "mean coordination number": {"bar": "missed, with an error in a change of 13% (15% among films), against a bar of 10% and 69% for predicting no change", "least_change_taken_as_resolved": "17%"}}}, "atoms_in_the_cell": {"Al": 10, "Hf": 20, "O": 63, "Zr": 4}, "density_g_per_cm3": 7.12, "youngs_modulus_gpa": 126.625, "mean_coordination": 5.765, "mean_bond_length_angstrom": 2.04, "formation_energy_ev_per_atom": -3.557, "static_dielectric_constant": 16.333, "refractive_index": 1.966, "tauc_gap_ev": 5.628, "bulk_modulus_gpa": 115.518, "shear_modulus_gpa": 48.062, "electronic_dielectric_constant": 3.766, "hse06_gap_between_levels_at_gamma_ev": 5.664, "failures": [], "structure_from_the_learned_potential": {"cubic_cell_side_angstrom": 10.687, "positions_angstrom": {"Al": [[8.773, 5.074, 9.79], [9.78, 8.213, 10.319], [7.119, 8.027, 4.034], [2.684, 5.323, 1.78], [5.903, 7.574, 1.572], [4.941, 1.144, 1.893], [5.239, 3.474, 5.184], [5.503, 5.656, 3.561], [8.205, 9.825, 5.622], [10.111, 6.244, 1.506]], "Hf": [[2.187, 2.6, 3.405], [7.002, 3.886, 1.677], [3.685, 2.66, 10.633], [4.483, 6.304, 9.618], [1.948, 10.565, 5.753], [4.845, 9.682, 10.302], [7.958, 0.027, 9.174], [8.045, 2.024, 6.304], [10.351, 5.07, 7.35], [10.545, 8.58, 3.439], [3.15, 5.162, 6.241], [7.165, 5.781, 6.278], [5.095, 0.273, 4.692], [7.184, 7.682, 8.573], [3.117, 2.271, 7.523], [0.112, 0.364, 0.772], [9.879, 1.762, 3.515], [3.353, 7.783, 3.973], [1.944, 7.978, 0.637], [6.081, 3.482, 8.602]], "O": [[8.804, 8.576, 4.538], [9.918, 10.415, 2.601], [5.95, 3.871, 3.519], [8.3, 0.024, 7.131], [4.637, 1.958, 8.88], [8.896, 4.773, 1.924], [1.646, 4.041, 7.111], [6.006, 5.889, 8.227], [9.716, 2.952, 6.998], [3.976, 0.679, 0.474], [7.35, 8.454, 2.256], [5.362, 7.536, 3.522], [10.219, 6.595, 3.288], [4.573, 4.316, 9.903], [9.962, 1.06, 9.655], [4.628, 8.845, 1.361], [9.055, 9.896, 0.243], [7.358, 4.126, 10.26], [0.824, 9.118, 5.014], [6.541, 9.576, 4.983], [3.552, 9.645, 4.675], [0.552, 6.728, 7.084], [9.11, 6.546, 0.012], [1.301, 1.308, 7.173], [8.802, 0.642, 4.841], [3.456, 6.429, 0.655], [7.198, 7.744, 6.615], [6.08, 1.881, 5.443], [7.011, 3.811, 6.775], [3.228, 6.119, 8.085], [1.915, 8.171, 2.7], [7.364, 1.901, 8.457], [1.089, 1.222, 4.403], [10.527, 8.092, 1.289], [9.155, 5.441, 5.817], [6.648, 0.066, 0.195], [4.483, 3.707, 7.062], [2.265, 9.579, 7.428], [6.089, 5.75, 1.782], [5.197, 5.374, 5.404], [0.384, 3.689, 3.752], [1.118, 5.865, 1.208], [8.831, 8.707, 8.881], [2.092, 2.474, 9.418], [6.259, 9.532, 8.712], [6.029, 7.543, 10.376], [8.411, 1.816, 1.986], [0.745, 7.852, 9.633], [7.319, 6.192, 4.232], [6.102, 0.324, 2.868], [3.345, 3.52, 4.854], [2.817, 7.05, 5.706], [8.528, 5.87, 8.205], [1.638, 9.974, 0.448], [3.841, 1.364, 3.258], [3.726, 0.971, 6.163], [3.456, 8.285, 9.599], [5.512, 2.616, 1.105], [0.71, 1.844, 1.907], [8.579, 3.076, 4.471], [3.543, 5.78, 3.264], [2.848, 3.572, 1.629], [10.255, 4.234, 9.278]], "Zr": [[0.215, 2.342, 8.523], [9.428, 4.848, 3.94], [7.804, 10.501, 1.854], [1.955, 7.792, 7.958]]}}, "structure_relaxed_by_dft": {"cubic_cell_side_angstrom": 10.673, "positions_angstrom": {"Al": [[8.756, 5.063, 9.788], [9.778, 8.212, 10.299], [7.102, 8.012, 4.024], [2.672, 5.311, 1.785], [5.879, 7.553, 1.569], [4.927, 1.123, 1.879], [5.247, 3.476, 5.206], [5.494, 5.637, 3.552], [8.186, 9.792, 5.623], [10.093, 6.236, 1.5]], "Hf": [[2.189, 2.6, 3.403], [7.001, 3.84, 1.684], [3.673, 2.652, 10.617], [4.482, 6.288, 9.608], [1.95, 10.546, 5.746], [4.849, 9.658, 10.28], [7.956, 0.036, 9.168], [8.026, 2.014, 6.289], [10.337, 5.06, 7.346], [10.537, 8.572, 3.424], [3.148, 5.166, 6.233], [7.16, 5.783, 6.272], [5.083, 0.278, 4.677], [7.183, 7.679, 8.567], [3.104, 2.278, 7.497], [0.113, 0.38, 0.76], [9.875, 1.764, 3.522], [3.349, 7.777, 3.969], [1.956, 7.962, 0.636], [6.068, 3.477, 8.589]], "O": [[8.788, 8.567, 4.51], [9.911, 10.416, 2.589], [5.948, 3.858, 3.527], [8.29, 0.022, 7.123], [4.626, 1.961, 8.858], [8.889, 4.771, 1.908], [1.634, 4.029, 7.097], [5.999, 5.903, 8.21], [9.692, 2.958, 6.984], [3.971, 0.667, 0.457], [7.33, 8.439, 2.244], [5.353, 7.516, 3.523], [10.213, 6.587, 3.282], [4.57, 4.305, 9.893], [9.927, 1.066, 9.639], [4.585, 8.815, 1.36], [9.05, 9.884, 0.246], [7.337, 4.122, 10.251], [0.827, 9.093, 5.016], [6.526, 9.559, 4.966], [3.548, 9.637, 4.658], [0.567, 6.713, 7.067], [9.093, 6.547, 0.004], [1.291, 1.302, 7.156], [8.786, 0.631, 4.834], [3.462, 6.41, 0.667], [7.211, 7.754, 6.601], [6.074, 1.874, 5.444], [6.984, 3.809, 6.747], [3.215, 6.088, 8.085], [1.906, 8.159, 2.697], [7.352, 1.9, 8.447], [1.09, 1.215, 4.391], [10.509, 8.081, 1.289], [9.144, 5.438, 5.813], [6.64, 0.049, 0.203], [4.476, 3.724, 7.068], [2.294, 9.587, 7.431], [6.072, 5.732, 1.778], [5.188, 5.38, 5.398], [0.395, 3.698, 3.766], [1.117, 5.865, 1.2], [8.832, 8.706, 8.865], [2.082, 2.476, 9.398], [6.248, 9.519, 8.693], [6.018, 7.553, 10.368], [8.379, 1.834, 1.987], [0.753, 7.851, 9.615], [7.314, 6.178, 4.22], [6.087, 0.31, 2.853], [3.342, 3.499, 4.874], [2.844, 7.072, 5.728], [8.512, 5.855, 8.198], [1.634, 9.964, 0.459], [3.83, 1.354, 3.243], [3.724, 0.98, 6.14], [3.457, 8.255, 9.581], [5.503, 2.599, 1.099], [0.704, 1.857, 1.91], [8.567, 3.073, 4.463], [3.525, 5.759, 3.278], [2.836, 3.563, 1.624], [10.238, 4.226, 9.274]], "Zr": [[0.211, 2.339, 8.504], [9.408, 4.852, 3.935], [7.798, 10.475, 1.868], [1.974, 7.785, 7.934]]}}, "run_times": ["melt and quench on the learned potential PET-MAD-S 1.6 (with VASP's single points, to correct its pressure), 6 runs (97 to 100 atoms): 6,528 to 9,343 s each on 4 vCPUs (AMD EPYC).", "r²SCAN+rVV10 relaxation in VASP, 6 runs (97 to 100 atoms): 247 to 728 s each on 16 vCPUs (AMD EPYC, Intel Xeon).", "r²SCAN response to a field in VASP, 4 runs (97 to 100 atoms): 731 to 1,712 s each on 16 vCPUs (AMD EPYC, Intel Xeon).", "r²SCAN+rVV10 force constants in VASP, 4 runs (97 to 100 atoms): 375 to 1,293 s each on 16 vCPUs (AMD EPYC, Intel Xeon).", "r²SCAN+rVV10 elastic constants in VASP, 6 runs (97 to 100 atoms): 806 to 2,188 s each on 16 vCPUs (AMD EPYC, Intel Xeon).", "HSE06 levels in VASP, 4 runs (97 to 100 atoms): 161 to 329 s each on 16 vCPUs (AMD EPYC).", "r²SCAN optical spectrum in VASP, 4 runs (97 to 100 atoms): 496 to 1,137 s each on 16 vCPUs (AMD EPYC)."]}